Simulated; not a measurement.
{"formula": "BaMnBr6", "space_group": "C2/c", "property": "relaxed structure and formation energy", "method": {"name": "r²SCAN+U+rVV10 (U = 1.7 eV on Mn)", "program": "dft", "known_error": "On oxides and halides with a U in our tests, it missed measured formation enthalpies by 0.03 eV per atom and volumes by 2% on average. Its competing phases and elements may have used any of our builds. Put on one zero, their energies agreed within 0.13 meV per atom in nine of ten, but about one magnetic run in fifty ended in another state."}, "notes": ["A learned potential took the relaxation's first steps, and DFT finished it. No distortion of lower symmetry was looked for, except any that an order of spins or orbitals brings, so the crystal may be unstable against one.", "The hull is built from a list of measured and predicted phases of these elements, in the same method. Most of those were relaxed by a learned potential and then loosely by DFT, which in a few left the potential's cell as it was.", "The energies of the metals with a U, and of O₂, F₂ and Cl₂, each have a shift that is fitted to measured formation enthalpies.", "A label such as Br1 counts that element's sites, in the structure's order.", "The formation energy is relative to bcc Ba, Mn's fitted energy and solid Br₂.", "Our list of phases has no other structure of this formula, so none was compared.", "In our tests on five chlorides and bromides, the gap in r²SCAN with a U was up to 1.5 eV too narrow.", "r²SCAN+U+rVV10 can choose the wrong magnetic order, or give one to a crystal that really has none."], "caution": "Some of these results are doubtful; see the notes after them.", "structure": {"cell": {"a": 9.97, "b": 9.1, "c": 10.874, "beta": 91.75}, "sites": [["Ba", "4e", 0, 0.5294, 0.25], ["Mn", "4c", 0.25, 0.25, 0], ["Br", "8f", 0.0163, 0.1885, 0.9397], ["Br", "8f", 0.1939, 0.4835, 0.5034], ["Br", "8f", 0.1967, 0.2238, 0.2214]], "relaxed_in": "r²SCAN+U+rVV10 (U = 1.7 eV on Mn)", "before_relaxation": {"source": "a guess, made by putting other elements into another crystal's structure, and relaxing or resizing it with learned potentials", "space_group": "C2/c", "cell": {"a": 10.035, "b": 9.428, "c": 10.893, "beta": 91.39}, "sites": [["Ba", "4e", 0, 0.5347, 0.25], ["Mn", "4c", 0.25, 0.25, 0], ["Br", "8f", 0.0196, 0.1944, 0.9449], ["Br", "8f", 0.1977, 0.4947, 0.4999], ["Br", "8f", 0.1992, 0.234, 0.2197]]}}, "values": {"formation_energy_eV_per_atom": -1.351, "energy_above_hull_meV_per_atom": 80, "band_gap_eV": 0.34, "gap_is_direct": false, "least_direct_gap_eV": 0.42, "density_g_per_cm3": 4.52, "volume_Å3_per_atom": 30.82, "magnetic_order": "ferromagnetic", "kind_of_order_is_decided_in_this_method": true, "net_moment_μB_per_formula_unit": 3.0, "dimensions_of_bonding": 3, "is_polar": false, "nearest_neighbours_Å": {"Mn–Br": 2.47, "Ba–Br": 3.29}, "neighbours": {"Ba": "10 Br at 3.29 to 3.51 Å", "Mn": "6 Br (2 at 2.47 and 4 at 2.49 Å) [MnBr₆ octahedron]", "Br1": "1 Mn at 2.47 Å and 1 Ba at 3.29 Å", "Br2": "1 Mn at 2.49 Å and 2 Ba at 3.34 and 3.36 Å", "Br3": "1 Mn at 2.49 Å and 2 Ba at 3.42 and 3.51 Å"}, "lowest_mixture_of_other_formulas": [{"formula": "BaBr2", "space_group": "Pnma", "share_of_atoms": 0.375, "formation_energy_eV_per_atom": -2.556, "structure_is_from": "the Materials Project"}, {"formula": "MnBr2", "space_group": "P-3m1", "share_of_atoms": 0.375, "formation_energy_eV_per_atom": -1.26}, {"formula": "Br2", "share_of_atoms": 0.25}], "energy_above_that_mixture_meV_per_atom": 80}, "notes_on_the_results": {"notes": ["Through its 10 Br, Ba shares faces with 2 Mn, edges with 2 Ba and 2 Mn, and corners with 4 Ba. Through its 6 Br, Mn shares faces with 2 Ba, and edges with 2 Ba.", "Occupations of the d shells' natural orbitals, out of 1 for each spin, with U = 1.7 eV on Mn: Mn, majority 1.00 × 3, 0.77, 0.75 and minority 0.28, 0.26, 0.07 × 2, 0.06.", "The electrons with a U may settle in several states, and this is the lowest that a search found in this cell.", "The band gap is indirect, from Γ to the zone-boundary point k = (1, 0, 0). Both edges of the gap belong to the majority spin. The least direct gap within one spin lies at Γ. Here k is in the reciprocal axes of the conventional cell."]}, "run_times": {"relaxation_and_ground_state": ["The learned potential PET-OMat, first guess at the structure, which DFT may not use (16 atoms): 9 s on 4 vCPUs (AMD EPYC).", "r²SCAN+U+rVV10 single point, 17 runs (spin-polarised): from 7 s (16 atoms, 30 k-points, light settings) to 44 s (32 atoms, 50 k-points) on 16 vCPUs, summing to 5.2 min.", "r²SCAN+U+rVV10 single point, 6 runs (16 atoms, 16 k-points, spin-polarised, light settings): 14 to 27 s each on 4 vCPUs, summing to 1.9 min.", "r²SCAN+U+rVV10 relaxation (16 atoms, 36 k-points, spin-polarised, 6 steps): 16 s on 16 vCPUs (AMD EPYC).", "r²SCAN+U+rVV10 search for the lowest filling of the orbitals (16 atoms, 9 k-points, spin-polarised, light settings): 28 s on 4 vCPUs (AMD EPYC).", "r²SCAN+U+rVV10 single point with band energies, 2 runs (16 atoms, 100 k-points, spin-polarised): 38 s (bands at 88 k-points) and 51 s (bands at 10 k-points) on 16 vCPUs.", "Together these used 2.0 vCPU-hours."]}}